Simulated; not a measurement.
{"formula": "Rb2ErPuTe4", "space_group": "P2/m", "property": "relaxed structure and formation energy", "method": {"name": "r²SCAN+rVV10", "program": "Our DFT code, and our DFT code for spin–orbit coupling", "known_error": "On compounds of Pa to Cm in our tests, with or without rVV10, it missed over 50 measured formation enthalpies by 0.07 to 0.08 eV per atom and 147 volumes by 2.2% on average."}, "notes": ["A learned potential took the relaxation's first steps, and DFT finished it. No distortion of lower symmetry was looked for, except any that an order of spins or orbitals brings, so the crystal may be unstable against one.", "The values with spin–orbit coupling rest on a further run, with no atom moved and the spins started along c. All the others leave it out. With Pa to Cm we haven't tested the coupling's effect on the formation energy against measurement, and it can differ much between functionals and between programs.", "The hull is built from a list of measured and predicted phases of these elements, in the same method. Most of those were relaxed by a learned potential and then loosely by DFT, which in a few left the potential's cell as it was.", "The density takes Pu's mass number as 244.", "A label such as Rb1 counts that element's sites, in the structure's order.", "Our list of phases has no other structure of this formula, so none was compared.", "Er is calculated as trivalent, with its 4f electrons held in the core, so their moment and levels are left out. Its PAW file is pslibrary's, regenerated with an added f projector that was set by agreement with VASP.", "A partly filled 5f shell has several states in r²SCAN, and a calculation can end in one that is up to 0.1 eV per atom above the lowest, with another gap and another ranking of the magnetic orders.", "The moments on plutonium are the spins alone, without the orbital moment, which opposes the spin and is usually as large or larger. The real moments on plutonium, and their order, may be quite different, or they may vanish. With five 5f electrons plutonium's real moment is about 1 μB at most, and with six it is zero, so a larger spin here doesn't mean a larger real moment.", "Plutonium has no stable isotope, so this crystal is radioactive.", "Its gap is called direct or indirect in the zone of the magnetic cell, which is twice as large as the crystal's primitive cell and folds its bands.", "With moments on an open 5f shell, the gap in r²SCAN+rVV10 was typically one to two thirds of HSE06's in our tests, both without spin–orbit coupling, which may narrow them.", "r²SCAN+rVV10 can choose the wrong magnetic order, or give one to a crystal that really has none."], "values": {"formation_energy_eV_per_atom": -1.538, "energy_above_hull_meV_per_atom": 1, "band_gap_eV": 0.8, "gap_is_direct": false, "least_direct_gap_eV": 0.93, "density_g_per_cm3": 6.08, "volume_Å3_per_atom": 37.32, "magnetic_order_without_4f_moments": "antiferromagnetic", "kind_of_order_is_decided_in_this_method": true, "net_moment_without_4f_moments_μB_per_formula_unit": 0.0, "formation_energy_with_spin_orbit_eV_per_atom": -1.519, "band_gap_with_spin_orbit_eV": 0.76, "dimensions_of_bonding": 3, "is_polar": false, "nearest_neighbours_Å": {"Er–Te": 3.07, "Pu–Te": 3.15, "Rb–Te": 3.59}, "neighbours": {"Rb1": "6 Te at 3.59 Å [RbTe₆ octahedron, angles 76 to 104°]", "Rb2": "6 Te (4 at 3.65 and 2 at 3.66 Å) [RbTe₆ octahedron, angles 76 to 104°]", "Er": "6 Te (2 at 3.07 and 4 at 3.08 Å) [ErTe₆ octahedron, angles 86 to 94°]", "Pu": "6 Te (4 at 3.15 and 2 at 3.16 Å) [PuTe₆ octahedron, angles 85 to 95°]", "Te1": "2 Er at 3.08 Å, 1 Pu at 3.16 Å and 3 Rb (1 at 3.59 and 2 at 3.65 Å)", "Te2": "1 Er at 3.07 Å, 2 Pu at 3.15 Å and 3 Rb (2 at 3.59 and 1 at 3.66 Å)"}, "lowest_mixture_of_other_formulas": [{"formula": "RbErTe2", "space_group": "R-3m", "share_of_atoms": 0.5, "formation_energy_eV_per_atom": -1.625, "structure_is_by_analogy": true}, {"formula": "RbPuTe2", "space_group": "R-3m", "share_of_atoms": 0.5, "formation_energy_eV_per_atom": -1.453, "structure_is_by_analogy": true}], "energy_above_that_mixture_meV_per_atom": 1}, "structure": {"cell": {"a": 7.881, "b": 4.511, "c": 8.791, "beta": 107.22}, "sites": [["Rb", "1a", 0, 0, 0], ["Rb", "1e", 0.5, 0.5, 0], ["Er", "1f", 0, 0.5, 0.5], ["Pu", "1g", 0.5, 0, 0.5], ["Te", "2m", 0.2262, 0, 0.7005], ["Te", "2n", 0.2577, 0.5, 0.2971]], "relaxed_in": "r²SCAN+rVV10", "before_relaxation": {"source": "a calculated one from the Alexandria database", "space_group": "P2/m", "cell": {"a": 7.912, "b": 4.554, "c": 8.911, "beta": 107.15}, "sites": [["Rb", "1a", 0, 0, 0], ["Rb", "1e", 0.5, 0.5, 0], ["Er", "1f", 0, 0.5, 0.5], ["Pu", "1g", 0.5, 0, 0.5], ["Te", "2m", 0.2265, 0, 0.6982], ["Te", "2n", 0.2619, 0.5, 0.3014]]}}, "notes_on_the_results": {"notes": ["The earlier builds can't add it with PAW files that hold 4f electrons in the core. The runs started from the ground state's moments, but not from its filling of the f orbitals, and may have ended in another. The two runs' gaps are 0.76 eV with the coupling and 0.80 eV without it, and the gap that is given adds that change to the ground state's own. The run with the coupling was started afresh, and also from the state without it. They ended up to 0.2 meV per atom apart, and the lowest is given, though there may be lower states. The spins' common axis was held where it started, and another may be lower in energy.", "Through its 6 Te, Er shares edges with 2 Er and 4 Pu. Through its 6 Te, Pu shares edges with 4 Er and 2 Pu. That count leaves out Rb.", "The formation energy is relative to bcc Rb, hcp Er (with weak ferromagnetic 5d moments in r²SCAN+rVV10; another order or stacking of that metal may lie slightly lower), distorted δ-Pu (not its usual form, antiferromagnetic in r²SCAN+rVV10, unlike the real metal) and trigonal Te.", "Formation energies here have false steps from one lanthanide to the next. The energy above the hull mostly cancels these steps. These calculations overstate the lanthanides' contraction. In our r²SCAN tests against measured cells, insulators' volumes were typically 2% too large with Pr or Nd and 1 to 2% too small with Dy to Tm, against 0.5% too large with Y, La or Lu."]}, "run_times": {"relaxation_and_ground_state": ["The learned potential PET-OMat, first guess at the structure, which DFT may not use (8 atoms): 7 s on 4 vCPUs (Intel Xeon).", "Our DFT code, r²SCAN+rVV10 single point, 3 runs (8 atoms, spin-polarised): from 67 s to 2.2 min (both of those: 72 k-points, light settings) on 4 vCPUs (Intel Xeon), summing to 4.6 min.", "Our DFT code, r²SCAN+rVV10 single point, 15 runs (spin-polarised): from 13 s (8 atoms, 80 k-points, light settings) to 3.0 min (32 atoms, 20 k-points, light settings) on 16 vCPUs, summing to 12 min.", "Our DFT code, r²SCAN+rVV10 relaxation, 5 runs (spin-polarised): from 41 s (8 atoms, 140 k-points, 2 steps) to 15 min (16 atoms, 48 k-points, 8 steps) on 16 vCPUs, summing to 27 min.", "Our DFT code, r²SCAN+rVV10 single point with band energies, 2 runs (16 atoms, 64 k-points, spin-polarised): 85 s (bands at 26 k-points) and 3.8 min (bands at 75 k-points) on 16 vCPUs.", "Our DFT code, r²SCAN+rVV10 single point with band energies (16 atoms, 24 k-points, bands at 10 k-points, spin-polarised): 61 s on 16 vCPUs (Intel Xeon).", "Our DFT code, r²SCAN+rVV10+SOC single point with band energies, 2 runs (16 atoms, 24 k-points, bands at 10 k-points, with a search for the band edges over many further k-points): 2.1 min and 2.1 min (after an SCF without the coupling) on 16 vCPUs (Intel Xeon).", "Together these used 14 vCPU-hours."]}}